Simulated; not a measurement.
{"formula": "Tl3Mn2PaS6", "space_group": "C2/m", "property": "Bader charges", "method": {"name": "r²SCAN, with Bader's analysis of the density", "program": "our DFT code", "known_error": "In our tests on over 100 crystals, our DFT code's and VASP's mean charges of an element differed by 0.01 e in the median, and by about 0.3 e at most, in perchlorates, where our DFT code's match a calculation with all the electrons."}, "notes": ["A Bader charge is not an oxidation state: in a salt it's usually smaller, and in an alloy it also counts how the atoms share the space.", "Our own script averages the atoms' charges, and gives any maximum of the density on a bond between two like atoms of a non-metal or metalloid to those atoms.", "The values leave out spin–orbit coupling.", "The remaining notes are on the crystal's structure and ground state.", "Few compounds of Pa have been made, so a missing competing phase is likelier than usual.", "With spin–orbit coupling a gap in r²SCAN is usually too narrow, so it needn't be nearer the real one than the gap without.", "r²SCAN can choose the wrong magnetic order, or give one to a crystal that really has none."], "caution": "The crystal's structure or ground state is in some doubt; see the notes after the results.", "structure": {"cell": {"a": 6.608, "b": 11.452, "c": 7.869, "beta": 106.23}, "sites": [["Tl", "2a", 0, 0, 0], ["Tl", "4g", 0, 0.333, 0], ["Mn", "4h", 0, 0.1665, 0.5], ["Pa", "2d", 0, 0.5, 0.5], ["S", "4i", 0.227, 0, 0.6914], ["S", "8j", 0.2321, 0.3317, 0.6907]], "relaxed_in": "r²SCAN", "starting_structure": "a calculated one from the Alexandria database"}, "values": {"mean_charges_e": {"Tl": 0.6, "Mn": 1.29, "Pa": 2.33, "S": -1.12}, "mean_basin_volumes_Å3": {"Tl": 28.4, "Mn": 11.9, "Pa": 18.5, "S": 26.4}}, "ground_state": {"method": "r²SCAN", "program": "our DFT code", "energy_above_hull_meV_per_atom": 0, "magnetic_order": "antiferromagnetic"}, "notes_on_the_results": {"notes": ["The remaining notes are on the crystal's structure and ground state.", "Without a U, the gap in r²SCAN of a compound with moments on an open d shell can be several times too narrow."]}, "run_times": {"this_property": ["Our DFT code, r²SCAN single point with Bader charges (24 atoms, 80 k-points, spin-polarised): 40 s on 16 vCPUs (Intel Xeon)."]}}